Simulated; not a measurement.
{"formula": "La2InAl2", "space_group": "P4/mbm", "property": "Bader charges", "method": {"name": "r²SCAN, with Bader's analysis of the density", "program": "our DFT code", "known_error": "In our tests on over 100 crystals, our DFT code's and VASP's mean charges of an element differed by 0.01 e in the median, and by about 0.3 e at most, in perchlorates, where our DFT code's match a calculation with all the electrons."}, "notes": ["A Bader charge is not an oxidation state: in a salt it's usually smaller, and in an alloy it also counts how the atoms share the space.", "Our own script averages the atoms' charges, and gives any maximum of the density on a bond between two like atoms of a non-metal or metalloid to those atoms.", "Electrons between the atoms, as in an electride, count as an atom's unless the density has a maximum there."], "structure": {"cell": {"a": 7.466, "c": 4.902}, "sites": [["La", "4g", 0.1716, 0.6716, 0], ["In", "2b", 0, 0, 0.5], ["Al", "4h", 0.3737, 0.8737, 0.5]], "relaxed_in": "r²SCAN", "starting_structure": "a calculated one from the Alexandria database"}, "values": {"mean_charges_e": {"La": 1.19, "In": -1.02, "Al": -0.68}, "mean_basin_volumes_Å3": {"La": 25.9, "In": 34.6, "Al": 25.1}}, "ground_state": {"method": "r²SCAN", "program": "our DFT code", "energy_above_hull_meV_per_atom": 79, "magnetic_order": "none"}, "run_times": {"this_property": ["Our DFT code, r²SCAN single point with Bader charges (10 atoms, 320 k-points): 22 s on 4 vCPUs (AMD EPYC)."]}}